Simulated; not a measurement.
{"formula": "YInO3", "space_group": "P6_3cm", "property": "spin–orbit splittings at the band edges", "method": {"name": "r²SCAN with spin–orbit coupling", "program": "dft", "known_error": "In our tests on 11 semiconductors with no atom heavier than tellurium, r²SCAN's split-off energies were typically 5% under the measured ones (in Carrier and Wei, arXiv:cond-mat/0403409), while its gaps are usually too narrow, and its spin splittings have had only one test against measurement (Sakano et al., arXiv:1205.3005)."}, "notes": ["The bands, and so the gap, were made self-consistent with spin–orbit coupling, with no atom moved.", "Coordinates of k are in the reciprocal axes of the conventional cell.", "The remaining notes are on the crystal's structure and ground state.", "The gap in r²SCAN is typically 20 to 30% too narrow, by our tests."], "caution": "The crystal's structure or ground state is in some doubt; see the notes after the results.", "structure": {"cell": {"a": 6.288, "c": 12.27}, "sites": [["Y", "2a", 0, 0, 0], ["Y", "4b", "1/3", "2/3", 0.0357], ["In", "6c", 0.3334, 0, 0.2703], ["O", "2a", 0, 0, 0.3023], ["O", "4b", "1/3", "2/3", 0.2422], ["O", "6c", 0.3059, 0, 0.0991], ["O", "6c", 0.3623, 0, 0.4397]], "relaxed_in": "r²SCAN", "starting_structure": "a measured one from the Crystallography Open Database"}, "values": {"r²SCAN_gap_without_the_coupling_eV": 2.64, "r²SCAN_gap_with_the_coupling_eV": 2.64, "valence_top_at": "near k = (0.4, 0, 0)", "conduction_bottom_at": "Γ", "valence_spin_splitting_meV": 1, "conduction_spin_splitting_meV": 0, "conduction_spin_splitting_coefficient_α_eV_Å": "under 0.05"}, "measured": ["Measured: band gap 3.8 eV (powder, diffuse reflectance edge)."], "ground_state": {"method": "r²SCAN", "program": "dft", "energy_above_hull_meV_per_atom": 4, "magnetic_order": "none"}, "notes_on_the_results": {"notes": ["Without the coupling, neither edge is a threefold level that lies clear of the other bands, so no split-off energy is given.", "Spins at the valence edge: the band's two branches lie within 1 meV of each other. The edge lies 0.120 Å⁻¹ from M, where time reversal makes them meet, and 42 meV higher than the band there. That is more than the splitting, so the edge has been moved by something else, and no Rashba coefficient describes it.", "Spins at the conduction edge: the band's two branches lie within 1 meV of each other. Near Γ they have no splitting that is linear in k, or one with a coefficient under 0.05 eV Å.", "The remaining notes are on the crystal's structure and ground state.", "Learned potentials relaxed some other structures of this formula and put them higher, and DFT didn't calculate them, so one may still be lower."]}, "run_times": {"this_property": ["r²SCAN+SOC single point with band energies (30 atoms, 32 k-points, with a search for the band edges): 11 min on 16 vCPUs (AMD EPYC)."]}}